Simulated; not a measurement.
{"formula": "CsMnSb", "space_group": "P4/nmm", "property": "dielectric response", "method": {"name": "r²SCAN+rVV10 finite displacements for the vibrations and the Born charges, by forces and Berry phases, and PBEsol+U (U = 3.9 eV on Mn) perturbation theory for the electronic permittivity, at 0 K, in its magnetic order", "program": "dft", "known_error": "In our tests on magnetic insulators, nearly all with a U, PBEsol's electronic permittivity on its own structures was typically 17% above the measured one (17 crystals, whose mean errors ran from 5 to 40%), and in CrN, where it stood in as it does here, both permittivities were about 35% above those of one measured film."}, "notes": ["The indices and the reflectance, at normal incidence, hold well below the gap and above the vibrations, and the polarisability is by Clausius and Mossotti's relation. A single permittivity is a mean over directions, and the single index and the reflectance follow from the mean electronic permittivity. The principal indices are listed lowest first, and the birefringence is their spread.", "Tensors have x along a and y in the plane of a and b, and a Born tensor is that of the atom at its site's listed position, with a row for each direction of the field.", "The listed frequencies are harmonic, at Γ and transverse, with each degenerate set given once. Stability away from Γ wasn't calculated.", "The values leave out spin–orbit coupling.", "The remaining notes are on the crystal's structure and ground state.", "Without a U, the gap in r²SCAN+rVV10 of a compound with moments on an open d shell can be several times too narrow.", "With spin–orbit coupling a gap in r²SCAN+rVV10 is usually too narrow, so it needn't be nearer the real one than the gap without.", "r²SCAN+rVV10 can choose the wrong magnetic order, or give one to a crystal that really has none."], "caution": "Some of these results are doubtful; see the notes after them.", "values": {"static_permittivity": 11.6, "electronic_permittivity": 8.61, "ionic_permittivity": 2.95, "refractive_index": 2.93, "principal_refractive_indices": [2.551, 3.108, 3.108], "birefringence": 0.557, "reflectance_below_the_gap": 0.242, "electronic_polarisability_Å3_per_formula_unit": 17.0, "static_permittivity_tensor": [[12.9, 0, 0], [0, 12.9, 0], [0, 0, 8.89]], "electronic_permittivity_tensor": [[9.66, 0, 0], [0, 9.66, 0], [0, 0, 6.51]], "born_charges_e": [{"site": "Cs", "mean": 1.2, "tensor": [[1.13, 0, 0], [0, 1.13, 0], [0, 0, 1.34]]}, {"site": "Mn", "mean": 1.29, "tensor": [[1.78, 0, 0], [0, 1.78, 0], [0, 0, 0.3]]}, {"site": "Sb", "mean": -2.49, "tensor": [[-2.91, 0, 0], [0, -2.91, 0], [0, 0, -1.64]]}], "infrared_active_frequencies_cm-1": [75, 76, 168, 190], "permittivity_that_each_adds": [0.7, 0.75, 1.46, 0.05], "other_optical_frequencies_cm-1": [54, 69, 82, 119, 145, 165], "highest_polar_longitudinal_frequency_cm-1": 192}, "structure": {"origin_choice": 2, "cell": {"a": 4.726, "c": 8.914}, "sites": [["Cs", "2c", 0.25, 0.25, 0.358], ["Mn", "2a", 0.75, 0.25, 0], ["Sb", "2c", 0.25, 0.25, 0.8306]], "relaxed_in": "r²SCAN+rVV10", "starting_structure": "a calculated one from the Materials Project"}, "ground_state": {"method": "r²SCAN+rVV10", "program": "dft", "energy_above_hull_meV_per_atom": 0, "magnetic_order": "antiferromagnetic"}, "notes_on_the_results": {"notes": ["Perturbation theory here doesn't take r²SCAN with spin, so the electronic permittivity is PBEsol+U's, on the same structure. HSE06 gave no electronic permittivity. The response to a field didn't converge with the k-points of our usual mesh, and no finer one was run. So PBEsol stood in for HSE06, with a U of 3.9 eV on Mn. In our tests PBEsol+U's value was 8 to 34% above HSE06's in seven magnets, and 81% in one with a narrow gap, so it doesn't compare well with another crystal's in HSE06.", "Of the 2.95 that the ions add to the mean permittivity, 1.46 comes from the vibration at 168 cm⁻¹ (kinetic energy 65% Mn and 35% Sb), 0.75 from that at 76 cm⁻¹ (57% Cs and 34% Sb) and 0.70 from that at 75 cm⁻¹ (57% Cs, 26% Sb and 17% Mn). The polar vibrations' mean frequency, weighted by what each adds and taken over inverse squares, is 98 cm⁻¹.", "The lowest optical vibration's kinetic energy is 74% Cs and 21% Sb, and the highest one's 73% Mn and 26% Sb.", "With so narrow a gap the electronic permittivity can be far off.", "Whether it has a gap depends on its magnetic state, since it is a metal in at least one other that was tried.", "The structure's symmetry forbids piezoelectricity.", "For comparison, the crystal was relaxed again and calculated wholly in PBEsol, with a U of 3.9 eV on Mn, without dispersion forces. Its volume there is 2.3% larger. Its gap on the k-mesh is then 0.87 eV. That gives a mean electronic permittivity of 8.47 and a static one of 12.1, with the lowest vibration at 52 cm⁻¹. That relaxation, and any run in PBEsol with phonons or Berry phases, count in this record's times, but not in its values.", "A separate calculation in HSE06, on the structure that is given, and free to go on to a finer k-mesh, gave a mean electronic permittivity of 7.36."]}, "run_times": {"this_property": ["r²SCAN+rVV10 finite-difference Γ-point phonons with their ground state (12 atoms, 64 k-points, spin-polarised): 2.0 min on 16 vCPUs (Intel Xeon).", "r²SCAN+rVV10 single point with Berry-phase polarisation, 9 runs (12 atoms, 192 k-points, spin-polarised): 18 s to 1.7 min each on 16 vCPUs (Intel Xeon), summing to 8.4 min.", "HSE06 single point (12 atoms, 32 k-points, spin-polarised): 1.7 min on 16 vCPUs (Intel Xeon).", "HSE06 DFPT permittivity and Born charges with their ground state (12 atoms, 32 k-points, spin-polarised): 24 min on 32 vCPUs (Intel Xeon).", "PBEsol+U single point, 3 runs (12 atoms, spin-polarised): from 14 s (32 k-points) to 25 s (128 k-points) on 4 vCPUs (Intel Xeon), summing to 62 s.", "PBEsol+U single point with band energies, 2 runs (12 atoms, 128 k-points, spin-polarised): 24 s (bands at 40 k-points) and 34 s (bands at 44 k-points) on 16 vCPUs (Intel Xeon).", "PBEsol+U single point with band energies, 4 runs (12 atoms, 128 k-points, spin-polarised): from 25 s (bands at 4 k-points) to 38 s (bands at 3 k-points) on 4 vCPUs (Intel Xeon), summing to 2.0 min.", "PBEsol+U DFPT permittivity and Born charges with their ground state (12 atoms, 64 k-points, 300-point k-mesh for the density and further k-points of its own for the field's response, spin-polarised): 76 s on 32 vCPUs (Intel Xeon).", "PBEsol+U relaxation (12 atoms, 50 k-points, spin-polarised, 5 steps): 24 s on 4 vCPUs (Intel Xeon).", "PBEsol+U DFPT Γ-point phonons, permittivity and Born charges with their ground state (12 atoms, 64 k-points, 300-point k-mesh for the density and further k-points of its own for the field's response, spin-polarised): 1.8 min on 32 vCPUs (Intel Xeon).", "Together these used 18 vCPU-hours."]}}